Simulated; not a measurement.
{"formula": "C14H17NO", "space_group": "P-1", "property": "spin–orbit splittings at the band edges", "method": {"name": "r²SCAN with spin–orbit coupling", "program": "dft", "known_error": "In our tests on 11 semiconductors with no atom heavier than tellurium, r²SCAN's split-off energies were typically 5% under the measured ones (in Carrier and Wei, arXiv:cond-mat/0403409), while its gaps are usually too narrow, and its spin splittings have had only one test against measurement (Sakano et al., arXiv:1205.3005)."}, "notes": ["The bands, and so the gap, were made self-consistent with spin–orbit coupling, with no atom moved.", "The crystal has an inversion, which with time reversal keeps every level twofold, so no band's spins are split.", "Coordinates of k are in the reciprocal axes of the conventional cell.", "The remaining notes are on the crystal's structure and ground state.", "In a crystal of molecules, the gap in r²SCAN+rVV10 was typically 35 to 45% narrower than by G₀W₀ in our tests."], "structure": {"cell": {"a": 6.554, "b": 8.225, "c": 11.072, "alpha": 68.45, "beta": 81.39, "gamma": 81.85}, "sites": [["C", "2i", 0.0008, 0.2688, 0.4317], ["C", "2i", 0.0308, 0.7493, 0.7849], ["C", "2i", 0.0377, 0.1997, 0.6716], ["C", "2i", 0.0467, 0.2591, 0.0889], ["C", "2i", 0.0865, 0.7734, 0.9972], ["C", "2i", 0.0899, 0.2791, 0.2983], ["C", "2i", 0.1232, 0.1828, 0.5429], ["C", "2i", 0.1968, 0.8066, 0.3061], ["C", "2i", 0.1938, 0.6593, 0.5475], ["C", "2i", 0.2522, 0.2976, 0.0426], ["C", "2i", 0.2932, 0.3195, 0.2502], ["C", "2i", 0.3001, 0.6644, 0.4174], ["C", "2i", 0.3409, 0.3053, 0.9079], ["C", "2i", 0.3715, 0.3282, 0.1247], ["H", "2i", 0.0017, 0.8567, 0.0489], ["H", "2i", 0.0753, 0.3263, 0.6705], ["H", "2i", 0.1146, 0.0971, 0.7495], ["H", "2i", 0.1374, 0.6497, 0.0722], ["H", "2i", 0.1872, 0.786, 0.7482], ["H", "2i", 0.2241, 0.8357, 0.9413], ["H", "2i", 0.233, 0.9352, 0.3004], ["H", "2i", 0.2407, 0.3925, 0.835], ["H", "2i", 0.2565, 0.7924, 0.2128], ["H", "2i", 0.279, 0.59, 0.6317], ["H", "2i", 0.2984, 0.5349, 0.4098], ["H", "2i", 0.3554, 0.1763, 0.8981], ["H", "2i", 0.3916, 0.3433, 0.3111], ["H", "2i", 0.4637, 0.684, 0.4112], ["H", "2i", 0.494, 0.3531, 0.8834], ["H", "2i", 0.4688, 0.0354, 0.4007], ["H", "2i", 0.5294, 0.3604, 0.0895], ["O", "2i", 0.404, 0.0207, 0.6343], ["N", "2i", 0.2983, 0.0971, 0.5242]], "relaxed_in": "r²SCAN+rVV10", "starting_structure": "a measured one from the Crystallography Open Database"}, "values": {"r²SCAN_gap_without_the_coupling_eV": 3.14, "r²SCAN_gap_with_the_coupling_eV": 3.14, "valence_top_at": "zone-boundary point k = (0.5, 0.5, 0)", "conduction_bottom_at": "zone-boundary point k = (0.5, 0, 0)", "valence_spin_splitting_meV": 0, "valence_spin_splitting_coefficient_α_eV_Å": 0, "conduction_spin_splitting_meV": 0, "conduction_spin_splitting_coefficient_α_eV_Å": 0}, "ground_state": {"method": "r²SCAN+rVV10", "program": "dft", "energy_above_hull_meV_per_atom": 175, "magnetic_order": "none"}, "notes_on_the_results": {"notes": ["Without the coupling, neither edge is a threefold level that lies clear of the other bands, so no split-off energy is given.", "The remaining notes are on the crystal's structure and ground state.", "Its volume ends 10% smaller and its cell's b ends 6% shorter than in the measured structure from which it began. The calculation leaves out thermal and zero-point expansion."]}, "run_times": {"this_property": ["r²SCAN single point, 2 runs (66 atoms): 6 s (18 k-points) and 17 s (72 k-points) on 16 vCPUs (AMD EPYC).", "r²SCAN single point with band energies, 3 runs (66 atoms, 18 k-points): from 12 s (bands at 45 k-points) to 22 s (bands at 110 k-points) on 16 vCPUs (AMD EPYC), summing to 46 s.", "r²SCAN+SOC single point with band energies (66 atoms, 18 k-points, with a search for the band edges over many further k-points): 26 s on 16 vCPUs (AMD EPYC).", "Together these used 25 vCPU-minutes."]}}